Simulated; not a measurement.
{"formula": "LaInO3", "space_group": "Pnma", "property": "relaxed structure and ground state", "method": {"name": "PBE+D3", "program": "dft", "in_general": "The crystal is relaxed with density functional theory in a plane-wave PAW code, using PBE+D3, with spin. That is PBE, a GGA functional, with the D3(BJ) correction for dispersion forces. DFT starts from a learned potential's guess (PET-MAD or PET-OMat) where that lies near the starting structure, and from the starting structure too where the guess goes far. A few collinear magnetic orders are tried wherever a moment survives, and the relaxation keeps the starting symmetry unless such an order lowers it. All this is at 0 K, for perfectly ordered crystals, without zero-point energy, spin–orbit coupling or a Hubbard U."}, "values": {"volume_Å3_per_atom": 14.18, "density_g_per_cm3": 7.07, "formation_energy_eV_per_atom": -2.573, "band_gap_eV": 2.86, "least_direct_gap_eV": 2.86, "magnetic_order": "none"}, "structure": {"cell": {"a": 5.977, "b": 8.273, "c": 5.736}, "sites": [["La", "4c", 0.0559, 0.25, 0.4833], ["In", "4a", 0, 0, 0], ["O", "4c", 0.4515, 0.25, 0.6182], ["O", "8d", 0.1967, 0.5621, 0.6939]], "relaxed_in": "PBE+D3", "starting_structure": "a measured one from the Crystallography Open Database", "before_relaxation": {"space_group": "Pnma", "cell": {"a": 5.94, "b": 8.216, "c": 5.723}, "sites": [["La", "4c", 0.0551, 0.25, 0.4831], ["In", "4a", 0, 0, 0], ["O", "4c", 0.471, 0.25, 0.615], ["O", "8d", 0.209, 0.5623, 0.692]]}}, "measured": ["Measured at 295 K: a = 5.940 Å, b = 8.216 Å and c = 5.723 Å (Park et al., Acta Crystallographica C, 2003; COD 2013696). The relaxed volume is 1.6% larger. In the measured cell, the relaxed fractional coordinates put every atom within 0.12 Å of its measured place."], "notes_on_the_results": {"notes": ["Relaxed LaInO₃: space group Pnma, 20 atoms in the primitive cell, 14.18 Å³ per atom, 7.07 g/cm³", "Neighbours: La has 8 O at 2.37 to 2.97 Å [1 more O at 3.51 Å]. In has 6 O (2 at 2.17, 2 at 2.19 and 2 at 2.20 Å) [InO₆ octahedron]. O1 has 2 In at 2.20 Å and 2 La at 2.37 and 2.49 Å. O2 has 2 In at 2.17 and 2.19 Å and 3 La (1 at 2.39, 1 at 2.71 and 1 at 2.97 Å). The shortest La–In distance is 3.37 Å.", "Formation energy: −2.573 eV per atom, from double hcp La (space group P6_3/mmc), fcc In (space group Fm-3m, not its usual form) and O₂ molecules.", "Magnetism: no moments survive from a start with parallel spins.", "Band gap (PBE+D3): 2.86 eV, direct, at Γ."]}, "run_times": {"this_calculation": ["PBE+D3 single point, 2 runs (20 atoms): 11 s (36 k-points, spin-polarised) and 15 s (150 k-points) on 4 vCPUs (AMD EPYC).", "PBE+D3 relaxation (20 atoms, 36 k-points, 6 steps): 12 s on 4 vCPUs (AMD EPYC).", "PBE+D3 single point with band energies (20 atoms, 36 k-points, bands at 72 k-points): 15 s on 16 vCPUs (AMD EPYC).", "PBE+D3 single point with band energies (20 atoms, 36 k-points, bands at 4 k-points): 8 s on 4 vCPUs (AMD EPYC).", "s-dftd3, D3 dispersion energies at several volumes (20 atoms): 1 s on 4 vCPUs (Intel Xeon).", "Together these used 7.1 vCPU-minutes."]}}